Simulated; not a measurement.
{"title": "Infrared bands before and after a step. Dissociative adsorption, on bare InAs(110): HfCl₄ dissociates at its bond to Cl", "sort": "dissociative adsorption", "process": "Steps of this sort occur in chemical vapour and atomic layer deposition. These molecules and this surface are one of many combinations that were calculated for comparison, and need not be a working process.", "equation": "HfCl₄ → HfCl₃* + Cl*", "notation": "A star marks what is bound to the surface.", "surface": "bare InAs(110)", "molecules": ["HfCl₄, hafnium tetrachloride"], "series": [{"series": "on several surfaces: HfCl₄ dissociates at its bond to Cl", "what_changes": "the surface", "here": "bare InAs(110)"}, {"series": "on bare InAs(110): MCl₄ dissociates at its bond to Cl", "what_changes": "the central atom M", "here": "Hf"}, {"series": "on bare InAs(110): HfL₄ dissociates at its bond to L", "what_changes": "the ligand L", "here": "Cl"}], "method": {"structures": "The slab was cut from the bulk crystal, with 5 atomic layers and a bare, relaxed back. The lowest 2 are held. The cell has r²SCAN+rVV10's own lattice constants. A learned potential (or in a few steps a rule) proposed the step's product, and r²SCAN+rVV10 in our DFT code relaxed it and the surface before the step. Lower forms may exist. The periodic cell is 12.90 by 12.16 Å at 90°, with about 10 Å of vacuum along z. For this record each method relaxed all but the 24 held atoms again, in that same cell, by our quasi-Newton optimiser on VASP's forces, to 0.015 eV/Å unless a doubt says otherwise.", "dft": "Plane-wave PAW DFT in VASP 6.6.1, with a cutoff of 520 eV, a 2×2 mesh of k-points shifted from Γ by 0.5 and 0.5 of a step, Gaussian smearing of 0.01 eV, a dipole correction, and no spin unless a note says so. The slab's As has no semicore shells, but for some or all of the atoms that move. A value is r²SCAN+rVV10's unless it names another method.", "vibrations": "Each method's force constants are from central differences of its forces, at ±0.03 Å, or ±0.015 Å for an H on C, N, O, F or another H. Only the atoms whose positions are listed move: the added and the reacting groups, some other groups whose bond to H the step stretches, shortens or turns, and some of the atoms that hold them. The others are held in place, and atoms that a translation of the slab relates share their constants.", "bands": "A band gathers nearby modes with one assignment, and gives their summed intensity and their mean wavenumber, weighted by the intensities of r²SCAN+rVV10's modes. Another method's modes, and those with every moving H replaced by D, are matched by overlap, and left out where that is poor. Modes under 300 cm⁻¹ aren't given, nor the slab's own, nor most that are dark because like groups move out of phase. A band's coupling is the kinetic energy that the held neighbours would have as free masses, as a share of its own. It's stated from 4%, where the band is less sure, and the band is left out from 8%, or from 30% for a ligand's own motion. Some that are given still lie among the slab's own phonons, and would mix with them.", "assignments": "Our code makes the assignments, by each bond's share of the potential energy and the bends' kinetic energies. Shares are rough for bends, and for bonds in a ring or a bridge, so a name with a share under half is unsure too. “On” lists a group's bonded neighbours, and a dash says nothing of a bond's order. Symmetric and antisymmetric compare a bridge's bonds to like atoms, and otherwise the like bonds of the atom that is named first. A force constant is the Cartesian one between the bond's two atoms, along the bond, and not a valence one.", "intensities": "An intensity is the usual double-harmonic one, per mole of cells, for only the named directions of the field. The normal one is from the slope of the whole cell's dipole, so it includes the slab's screening, and is that for a field in the vacuum. That slope is found from the forces in fields of ±0.1 V/Å. The in-plane one sums both directions, from PBEsol's Born charges by perturbation theory, with no dipole correction. These are rough on so few k-points, and what their sum misses zero by is taken off the slab's own heavy atoms. "}, "known_errors": ["Against 31 measured bands of groups on semiconductors, r²SCAN+rVV10's wavenumbers (with anharmonicity for stretches of H, and otherwise harmonic) are a median 0.6% off, or 12 cm⁻¹, with 12 too high. 30 are within 6%, and the worst is 7% off. Of 23 differences of 20 cm⁻¹ or more between like bands, 23 have the right sign, and their median error is 30%. That passed our marks, which were a median of 2.5%, nine in ten within 6%, four signs in five, and differences to 50%.", "Intensities weren't checked on surfaces. In 21 measured bands of 8 small gases, r²SCAN+rVV10's are a median 18% off, and lie between 0.7 and 1.6 times the measured ones, which are themselves unsure by 10 to 20%.", "On 10 structures, letting one more shell of atoms move moved the bands above 1200 cm⁻¹ by a median of under 0.1% (at most 0.9%), and moved or split the lower ones by a median 0.7% (at most 7.4%). The former's intensities of over 10 km/mol changed by a median of under 1% (at most 87%).", "On 10 structures, a cutoff of 800 eV with finer grids (or on a metal a finer k-mesh and semicore shells) moved the bands above 1200 cm⁻¹ by a median 0.4% (at most 0.9%), and moved or split the lower ones by a median 0.2% (at most 2.1%). The former's intensities of over 10 km/mol changed by a median 3% (at most 25%).", "Wavenumbers are unscaled, and are for this one structure at rest, with its periodic images moving in phase. Overtones, Fermi resonances, line widths, temperature, other conformers and sites, and coupling to groups that are held are all left out."], "doubts": ["Some of these results are doubtful; see the notes after them."], "after_the_step": {"moving_atoms": "HfInAsCl₄", "modes_given": "4 of 21", "bands": [{"assignment": "Hf–Cl stretch of Cl on Hf", "at": "Cl65", "modes": 1, "harmonic_per_cm": {"r²SCAN+rVV10": 408, "rev-vdW-DF2": 394, "PBEsol": 403}, "normal_intensity_km_per_mol": {"r²SCAN+rVV10": 28, "rev-vdW-DF2": 24, "PBEsol": 26}, "in_plane_intensity_km_per_mol": {"PBEsol": 24}, "bond_Å": {"r²SCAN+rVV10": 2.286, "rev-vdW-DF2": 2.298, "PBEsol": 2.282}, "force_constant_eV_per_Å2": 17.5}, {"assignment": "antisymmetric Hf–Cl stretch of Cl on Hf", "at": "Cl62", "modes": 1, "harmonic_per_cm": {"r²SCAN+rVV10": 360, "rev-vdW-DF2": 352, "PBEsol": 358}, "normal_intensity_km_per_mol": {"r²SCAN+rVV10": 0.0, "rev-vdW-DF2": 0.0, "PBEsol": 0.0}, "in_plane_intensity_km_per_mol": {"PBEsol": 130}, "bond_Å": {"r²SCAN+rVV10": 2.332, "rev-vdW-DF2": 2.34, "PBEsol": 2.324}, "force_constant_eV_per_Å2": 13.5}, {"assignment": "Hf–Cl stretch of Cl on Hf", "at": "Cl64", "modes": 1, "harmonic_per_cm": {"r²SCAN+rVV10": 355, "rev-vdW-DF2": 345, "PBEsol": 352}, "normal_intensity_km_per_mol": {"r²SCAN+rVV10": 0.0, "rev-vdW-DF2": 0.1, "PBEsol": 0.0}, "in_plane_intensity_km_per_mol": {"PBEsol": 140}, "bond_Å": {"r²SCAN+rVV10": 2.333, "rev-vdW-DF2": 2.34, "PBEsol": 2.325}, "force_constant_eV_per_Å2": 13.4}, {"assignment": "In–Cl stretch of Cl on In", "at": "Cl63", "modes": 1, "harmonic_per_cm": {"r²SCAN+rVV10": 317, "rev-vdW-DF2": 298, "PBEsol": 310}, "normal_intensity_km_per_mol": {"r²SCAN+rVV10": 6.3, "rev-vdW-DF2": 5.1, "PBEsol": 5.5}, "in_plane_intensity_km_per_mol": {"PBEsol": 51}, "bond_Å": {"r²SCAN+rVV10": 2.389, "rev-vdW-DF2": 2.415, "PBEsol": 2.387}, "force_constant_eV_per_Å2": 9.1}], "agreement": "rev-vdW-DF2's wavenumbers lie a mean 3.6% below r²SCAN+rVV10's, and it agrees on the order of 5 of 5 pairs of bands 20 to 200 cm⁻¹ apart. PBEsol's wavenumbers lie a mean 1.2% below r²SCAN+rVV10's, and it agrees on the order of 5 of 5 pairs of bands 20 to 200 cm⁻¹ apart.", "positions_Å": "In49 4.07 0.04 13.55; As55 6.43 1.47 13.51; Hf61 6.52 3.04 15.54; Cl62 4.59 4.36 15.50; Cl63 4.47 -1.33 15.47; Cl64 8.41 4.40 15.45; Cl65 6.59 1.72 17.40"}, "notes": ["No bands were calculated before the step, where the reacting site has only bare atoms."], "notes_on_the_results": {"doubts": ["r²SCAN+rVV10's force constants after the step are noisy, as two that should be equal differ by 0.7 eV/Å²."]}, "run_times": ["r²SCAN+rVV10 relaxation in VASP, after a rough warm-up in PBEsol (65 atoms): 3,089 s on 32 vCPUs (AMD EPYC).", "r²SCAN+rVV10 force constants and dipole derivatives by finite differences in VASP, after a rough warm-up in PBEsol, 2 runs (65 atoms): 11,694 to 14,229 s each on 32 vCPUs (AMD EPYC).", "r²SCAN+rVV10 forces in two fields along the normal in VASP, after a rough warm-up in PBEsol (65 atoms): 1,466 s on 32 vCPUs (AMD EPYC).", "rev-vdW-DF2 relaxation in VASP, after a rough warm-up in PBEsol (65 atoms): 3,162 s on 16 vCPUs (AMD EPYC).", "rev-vdW-DF2 force constants and dipole derivatives by finite differences in VASP, after a rough warm-up in PBEsol (65 atoms): 32,752 s on 16 vCPUs (AMD EPYC).", "rev-vdW-DF2 forces in two fields along the normal in VASP, after a rough warm-up in PBEsol (65 atoms): 952 s on 16 vCPUs (Intel Xeon).", "PBEsol relaxation in VASP, after a rough warm-up in PBEsol (65 atoms): 955 s on 16 vCPUs (AMD EPYC).", "PBEsol force constants and dipole derivatives by finite differences in VASP, after a rough warm-up in PBEsol (65 atoms): 12,565 s on 16 vCPUs (AMD EPYC).", "PBEsol Born charges by perturbation theory in VASP, after a rough warm-up in PBEsol (65 atoms): 9,652 s on 16 vCPUs (AMD EPYC).", "PBEsol forces in two fields along the normal in VASP, after a rough warm-up in PBEsol (65 atoms): 1,140 s on 16 vCPUs (AMD EPYC)."]}